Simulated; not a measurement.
{"material": "amorphous Zr₆₀Ba₄₀ oxide", "nominal_atomic_percent": {"Ba": 15.38, "O": 61.54, "Zr": 23.08}, "how_its_cells_were_made": "The learned potential PET-MAD-S 1.6 cooled 6 melts of about 100 atoms (starting temperature 4200 to 4400 K) at 91 to 97 K/ps, with its pressure corrected to DFT's, to 45% of their starting temperature, and then to 300 K in a few ps. VASP, in r²SCAN+rVV10 without spin, then relaxed each glass's atoms and volume at 0 K. Springs kept the hot anions from pairing. So fast a quench leaves more disorder than a real glass has, and the composition may really crystallise or unmix.", "cell": "Number 1 of 6. One cell's values scatter about the glass's.", "atoms_in_the_cell": {"Ba": 15, "O": 61, "Zr": 23}, "structure": {"method": "A learned potential's quench, last relaxed in r²SCAN+rVV10 by our DFT code.", "cubic_cell_side_angstrom": 11.704, "positions_angstrom": {"Ba": [[0.82, 2.33, 5.39], [4.32, 3.99, 3.9], [8.99, 2.01, 3.18], [9.72, 9.48, 0.62], [8.34, 7.93, 9.13], [3.79, 10.05, 8.68], [0.34, 5.89, 3.18], [10.76, 5.56, 11.1], [5.61, 8.29, 11.29], [3.04, 5.56, 11.19], [10.38, 7.64, 5.75], [1.2, 2.18, 9.13], [9.83, 2.13, 11.41], [7.16, 0.27, 8.67], [6.74, 4.09, 10.29]], "O": [[8.58, 4.32, 6.23], [0.05, 9.07, 2.56], [10.75, 10.0, 6.59], [4.24, 6.56, 4.75], [7.73, 10.17, 4.62], [4.93, 0.02, 3.8], [10.31, 11.53, 4.26], [11.57, 3.17, 3.05], [5.11, 2.18, 5.67], [0.91, 9.52, 11.55], [8.83, 7.17, 0.24], [1.13, 8.64, 5.45], [7.3, 7.19, 5.9], [6.29, 2.67, 8.02], [9.32, 3.88, 9.47], [0.54, 0.34, 7.48], [2.7, 8.09, 3.35], [3.82, 7.57, 1.2], [2.34, 4.54, 2.02], [2.96, 8.19, 10.27], [5.14, 9.05, 4.3], [6.23, 5.88, 3.12], [4.93, 8.36, 6.94], [2.4, 1.36, 0.63], [0.5, 3.37, 11.65], [9.51, 0.16, 7.93], [7.58, 10.24, 10.95], [5.71, 4.68, 6.36], [3.92, 2.81, 9.7], [0.45, 5.74, 5.74], [5.2, 11.53, 10.34], [6.05, 6.61, 8.94], [3.71, 4.98, 8.36], [2.46, 0.04, 10.19], [8.96, 6.07, 3.51], [2.17, 10.72, 1.85], [1.2, 9.59, 8.34], [3.15, 10.25, 6.15], [0.98, 6.98, 0.61], [8.06, 9.68, 7.2], [4.97, 1.46, 0.93], [11.36, 0.26, 10.34], [8.24, 1.28, 5.73], [9.97, 6.41, 8.02], [10.67, 9.05, 9.73], [5.72, 11.03, 6.68], [3.39, 1.24, 7.36], [7.72, 11.49, 1.98], [1.39, 11.58, 4.62], [2.71, 1.9, 3.2], [1.02, 6.25, 9.21], [7.11, 3.54, 4.18], [0.09, 3.83, 7.64], [5.12, 10.62, 1.4], [8.68, 4.33, 0.91], [2.82, 7.0, 6.98], [11.45, 0.38, 1.51], [2.67, 3.82, 6.32], [6.15, 5.86, 0.35], [6.58, 8.41, 2.17], [7.42, 1.57, 11.04]], "Zr": [[3.15, 8.24, 5.38], [11.0, 10.81, 8.66], [7.04, 2.84, 6.1], [1.12, 11.48, 11.7], [7.78, 5.97, 1.48], [1.35, 2.9, 1.75], [1.64, 5.4, 7.27], [6.64, 0.01, 0.24], [4.86, 7.43, 2.97], [1.05, 8.21, 9.81], [3.7, 0.43, 2.22], [4.32, 0.27, 5.78], [7.5, 5.55, 4.7], [9.93, 4.52, 7.74], [4.95, 6.31, 7.35], [4.28, 3.11, 7.54], [3.94, 1.25, 10.86], [1.95, 8.5, 1.46], [0.21, 10.95, 3.13], [6.56, 9.09, 6.02], [1.11, 10.45, 6.29], [9.13, 11.13, 5.94], [6.39, 10.26, 3.0]]}}, "density": {"method": "The volume that VASP's r²SCAN+rVV10 gave after the learned potential's quench.", "known_error": "It was 4% from the measured density (root mean square) in 45 oxide glasses and dense films.", "g_per_cm3": 5.32}, "thermal_conductivity": {"method": "Calculated by the harmonic theory of Allen and Feldman, in r²SCAN+rVV10 without spin, by our plane-wave PAW DFT code. That relaxed the cell's atoms again at its volume, to 0.003 eV/Å, and found its force constants by perturbation theory, at 500 eV and Γ. They were interpolated to 4×4×4 wavevectors, with the long-ranged forces of the Born charges. A mode's diffusivity sums its couplings to the others by the heat flux, and we gave that sum's delta function a Gaussian's standard deviation of 0.92 meV, which is four spacings of the lower half of the modes. The modes have Bose–Einstein statistics, and the structure is frozen at every temperature. Anharmonicity, the long free paths of sound waves, any electrons' heat and a film's interfaces are left out.", "known_error": "It usually reads low, and it failed its check on films. For about 55 bulk oxide glasses at room temperature, it gave a median 0.8 of the measured value, and 0.65 to 1.1 for eight in ten. About a quarter of those were measured as diffusivities, which we multiplied by our own heat capacities. For 19 oxide and nitride films the median was 0.8 too, but that range was 0.5 to 1.6, and it predicted the changes between one laboratory's films no better than assuming none. In–Zn and In–Ga–Zn oxides read 0.45 to 0.75, and no oxide of Hf or Zr could be checked. Other temperatures are nearly unchecked, and the cold values can be much lower still, as Si₃N₄'s was at 100 K.", "at_300_k_w_per_m_k": 0.658, "along_x_y_and_z_at_300_k_w_per_m_k": [0.635, 0.664, 0.676], "by_temperature_w_per_m_k": {"100 K": 0.373, "150 K": 0.486, "200 K": 0.565, "250 K": 0.62, "300 K": 0.658, "400 K": 0.705, "500 K": 0.73, "600 K": 0.745}}, "dielectric_response": {"method": "Perturbation theory in r²SCAN+rVV10 by our DFT code, on a shifted 2×2×2 mesh, with the ions' part from the harmonic modes at Γ. One soft mode can dominate that part in a cell.", "known_error": "These weren't themselves checked against measurements. In 356 oxide cells both constants were a median 2% above those of a method in VASP, whose static constant erred by about 25% against measured oxides. That one was 1.6 to 1.8 times too high for five of nine films with much La or Zr, and only 0.4 to 0.6 of the four highest measured constants, those of Nb₂O₅, SrTa₂O₆, LaLuO₃ and a bismuth borate.", "electronic_dielectric_constant": 3.94, "static_dielectric_constant": 19.8, "mean_born_charges_e": {"Ba": 2.8, "O": -2.44, "Zr": 4.66}}, "run_times": ["r²SCAN+rVV10 relaxation, perturbation theory with a field and Allen–Feldman sums in our DFT code (99 atoms): 707 s on 16 vCPUs (AMD EPYC)."]}